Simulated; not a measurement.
{"formula": "KZr2F8", "space_group": "C2/m", "property": "Bader charges", "method": {"name": "r²SCAN, with Bader's analysis of the density", "program": "our DFT code", "known_error": "In our tests on over 100 crystals, our DFT code's and VASP's mean charges of an element differed by 0.01 e in the median, and by about 0.3 e at most, in perchlorates, where our DFT code's match a calculation with all the electrons."}, "notes": ["A Bader charge is not an oxidation state: in a salt it's usually smaller, and in an alloy it also counts how the atoms share the space.", "Our own script averages the atoms' charges, and gives any maximum of the density on a bond between two like atoms of a non-metal or metalloid to those atoms.", "Electrons between the atoms, as in an electride, count as an atom's unless the density has a maximum there.", "The remaining notes are on the crystal's structure and ground state.", "Without a U, r²SCAN can turn an insulating oxide or halide with moments into a metal.", "r²SCAN can give a metal moments that are too large, or that the real one lacks, and can choose the wrong order."], "caution": "The crystal's structure or ground state is in some doubt; see the notes after the results.", "values": {"mean_charges_e": {"K": 0.91, "Zr": 2.64, "F": -0.77}, "mean_basin_volumes_Å3": {"K": 17.0, "Zr": 10.7, "F": 12.5}}, "structure": {"cell": {"a": 6.701, "b": 10.097, "c": 4.158, "beta": 100.55}, "sites": [["K", "2a", 0, 0, 0], ["Zr", "4h", 0, 0.3203, 0.5], ["F", "4g", 0, 0.2664, 0], ["F", "4i", 0.4066, 0, 0.2332], ["F", "8j", 0.1908, 0.1432, 0.5659]], "relaxed_in": "r²SCAN", "starting_structure": "a calculated one from the Alexandria database"}, "ground_state": {"method": "r²SCAN", "program": "our DFT code", "energy_above_hull_meV_per_atom": 25, "magnetic_order": "ferromagnetic", "kind_of_order_is_decided_in_this_method": false}, "notes_on_the_results": {"notes": ["The remaining notes are on the crystal's structure and ground state.", "The magnetic order is undecided, since the lowest states are too close to rank with confidence.", "The ground state's Fermi level lies about 0.6 eV above a gap of about 5.8 eV, with 1 electron between them for every 11 atoms."]}, "run_times": {"this_property": ["Our DFT code, r²SCAN single point with Bader charges (11 atoms, 720 k-points, spin-polarised): 50 s on 16 vCPUs (Intel Xeon)."]}}